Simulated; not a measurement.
{"formula": "CaTiNbIr2", "space_group": "I-4m2", "property": "optical response and colour of a metal", "method": {"name": "r²SCAN", "program": "dft", "known_error": "In our tests on 21 metals, its reflectance near 633 nm missed the measured one by 4 percentage points in the median, but by 19 to 28 in copper, TiN and AuAl₂, and in an earlier test by 38 in VN."}, "notes": ["The spectrum is that of independent particles, without local fields or spin–orbit coupling. The free electrons' damping isn't calculated, but taken as 0.1 eV. The transitions between bands are smeared by 0.1 eV, and their lifetimes, which would smooth peaks and dips, are left out.", "A reflectance is a flat surface's at normal incidence, and the colour is that of its mirror reflection in daylight. They and ε are means over polarisations. The film is free-standing and has that mean ε, and the sunlight is AM1.5G. The sphere is far smaller than the wavelength, and a value for a range is a mean over photon energy. The dip is the lowest clear local minimum from 390 to 750 nm, and its place is only rough.", "The lowest plasmon is taken as the first energy at which ε₁ rises through zero with an ε₂ under 2, or under 5 if that zero is sharp. The strongest peak of energy loss can lie far higher. Over 8 eV ε₁ often grazes zero, so the plasmon can be many eV wide, and another zero could have counted. Its energy hasn't been tested against measurement."], "values": {"unscreened_plasma_energy_of_free_electrons_eV": 3.35, "least_unscreened_plasma_energy_over_polarisations_eV": 3.26, "polarisation_of_plasmon_and_onset": "none, as they are those of the mean ε", "lowest_plasmon_eV": 12.98, "interband_onset_eV": null, "reflectance_percent": {"450 nm": 41, "550 nm": 42, "633 nm": 42, "650 nm": 43}, "permittivity_at_633_nm": {"ε1": 5.3, "ε2": 14}, "dip_in_reflectance": {"wavelength_nm": 400, "reflectance_percent": 37}, "interband_ε2": {"0.5 eV": 56, "0.75 eV": 38, "1 eV": 25, "1.25 eV": 14, "1.5 eV": 14, "2 eV": 14, "3 eV": 11, "5 eV": 15}, "colour_CIELAB": {"L*": 71, "a*": -1, "b*": 1, "C*": 1}, "sunlight_absorbed_by_an_opaque_piece_percent": 51, "daylight_through_a_10_nm_film_percent": 32, "width_of_hyperbolic_range_eV": 0.0, "absorption_of_a_small_sphere_in_water_um2_per_um3": {"400 to 700 nm": 14, "700 to 1350 nm": 7.3}, "mean_interband_ε2_from_800_to_2500_nm": 27}, "structure": {"cell": {"a": 4.36, "c": 10.533}, "sites": [["Ca", "2a", 0, 0, 0], ["Ti", "2c", 0, 0.5, 0.25], ["Nb", "2d", 0, 0.5, 0.75], ["Ir", "4e", 0, 0, 0.3781]], "relaxed_in": "r²SCAN", "starting_structure": "a calculated one from the Open Quantum Materials Database"}, "ground_state": {"method": "r²SCAN", "program": "dft", "energy_above_hull_meV_per_atom": 0, "magnetic_order": "none"}, "notes_on_the_results": {"notes": ["The free electrons' plasma energy is 3.35 eV (3.3 across c and 3.5 along c). The mean ε₁ first rises through zero at 1.30 eV, but with an ε₂ of 13 that is too damped to count as a plasmon. The lowest zero that is sharp, or has little loss, is the plasmon at 12.98 eV.", "Up to 8 eV, the mean ε₂ of the transitions between bands has a local peak of 16 at 4.2 eV. It is already over 1 at 0.3 eV, the lowest energy that is looked at, so no onset is given. A clear window, in which it stays under 1 just above the plasmon, is looked for only where the plasmon lies under 5 eV.", "At 633 nm, depending on the polarisation, it reflects 39% across c and 49% along c, a contrast of 10 points.", "Between 0.5 and 5 eV, a small sphere of it in water absorbs with its most prominent peak at 1.32 eV, where its cross-section for each volume is 9.3 μm² per μm³ and ε is −3.7 + 14i for the polarisation that absorbs most. By 5 eV that cross-section has risen further, to 34. The sphere's plasmon needs ε₁ near −3.5 and a small ε₂.", "From 2.42 eV to 2.79 eV, ε₁ is negative for one polarisation and positive for another, and that is the widest of several such stretches. But to count as hyperbolic it has to be larger in size than ε₂ in both, and no such range is 0.05 eV wide. Within that stretch it comes nearest at 2.56 eV, where ε is 8.2 + 12i across c and −3.5 + 14i along c."]}, "run_times": {"this_property": ["r²SCAN single point with independent-particle optics (5 atoms, 576 k-points, 90 bands, k·p interpolation between the k-points): 66 s on 4 vCPUs (AMD EPYC)."]}}